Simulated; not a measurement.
{"formula": "La2ZnPtO6", "space_group": "P2_1/c", "property": "relaxed structure and formation energy", "method": {"name": "r²SCAN", "program": "dft", "known_error": "On oxides and halides in our tests, it missed measured formation enthalpies by 0.07 eV per atom and volumes by 1% on average. Its competing phases and elements may have used any of our builds. Put on one zero, their energies agreed within 0.13 meV per atom in nine of ten, but about one magnetic run in fifty ended in another state."}, "notes": ["A learned potential took the relaxation's first steps, and DFT finished it. No distortion of lower symmetry was looked for, except any that an order of spins or orbitals brings, so the crystal may be unstable against one.", "The values with spin–orbit coupling rest on a further run, with no atom moved. All the others leave it out.", "The hull is built from a list of measured and predicted phases of these elements, in the same method. Most of those were relaxed by a learned potential and then loosely by DFT, which in a few left the potential's cell as it was.", "In our tests the cohesive energies of 22 transition metals missed by 0.4 eV per atom on average, and a compound carries its elements' errors in proportion.", "A label such as O1 counts that element's sites, in the structure's order.", "The formation energy is relative to double hcp La, hcp Zn, fcc Pt and O₂ molecules.", "Our list of phases has no other structure of this formula, so none was compared.", "The gap of an oxide of Zn, Cd, In or tetravalent Sn in r²SCAN is often half the real one."], "structure": {"cell": {"a": 5.591, "b": 5.7, "c": 9.703, "beta": 125.19}, "sites": [["La", "4e", 0.2607, 0.0494, 0.7495], ["Zn", "2a", 0, 0, 0], ["Pt", "2d", 0.5, 0, 0.5], ["O", "4e", 0.1648, 0.0213, 0.2525], ["O", "4e", 0.2553, 0.7037, 0.0464], ["O", "4e", 0.3462, 0.2106, 0.0475]], "relaxed_in": "r²SCAN", "before_relaxation": {"source": "a calculated one from the Open Quantum Materials Database", "space_group": "P2_1/c", "cell": {"a": 5.578, "b": 5.728, "c": 9.685, "beta": 125.14}, "sites": [["La", "4e", 0.2626, 0.0548, 0.7494], ["Zn", "2a", 0, 0, 0], ["Pt", "2d", 0.5, 0, 0.5], ["O", "4e", 0.1575, 0.0254, 0.2518], ["O", "4e", 0.2528, 0.7011, 0.0487], ["O", "4e", 0.3532, 0.2069, 0.0504]]}}, "values": {"formation_energy_eV_per_atom": -2.459, "energy_above_hull_meV_per_atom": 0, "cohesive_energy_eV_per_atom": 5.66, "band_gap_eV": 2.1, "gap_is_direct": false, "least_direct_gap_eV": 2.11, "density_g_per_cm3": 8.34, "volume_Å3_per_atom": 12.63, "magnetic_order": "none", "formation_energy_with_spin_orbit_eV_per_atom": -2.468, "band_gap_with_spin_orbit_eV": 2.0, "least_direct_gap_with_spin_orbit_eV": 2.0, "dimensions_of_bonding": 3, "is_polar": false, "nearest_neighbours_Å": {"Pt–O": 2.03, "Zn–O": 2.07, "La–O": 2.4}, "neighbours": {"La": "8 O at 2.40 to 2.80 Å [2 more O at 3.25 to 3.30 Å]", "Zn": "6 O (2 at 2.07 and 4 at 2.09 Å) [ZnO₆ octahedron]", "Pt": "6 O at 2.03 Å [PtO₆ octahedron]", "O1": "1 Pt at 2.03 Å, 1 Zn at 2.07 Å (Pt–O–Zn 151°) and 2 La at 2.40 and 2.51 Å", "O2": "1 Pt at 2.03 Å, 1 Zn at 2.09 Å (Pt–O–Zn 152°) and 3 La (1 at 2.43, 1 at 2.65 and 1 at 2.79 Å)", "O3": "1 Pt at 2.03 Å, 1 Zn at 2.09 Å (Pt–O–Zn 151°) and 3 La (1 at 2.43, 1 at 2.65 and 1 at 2.80 Å)"}, "shortest_distances_of_other_pairs_Å": {"La–Zn": 3.24, "La–Pt": 3.25, "La–La": 3.91, "Zn–Pt": 3.96}, "lowest_mixture_of_other_formulas": [{"formula": "La5Pt2O12", "space_group": "C2/m", "share_of_atoms": 0.633, "formation_energy_eV_per_atom": -2.721, "structure_is_from": "Alexandria"}, {"formula": "ZnO", "space_group": "P6_3mc", "share_of_atoms": 0.2, "formation_energy_eV_per_atom": -1.636, "structure_is_from": "the Materials Project"}, {"formula": "La2Pt2O5", "space_group": "P4_2/m", "share_of_atoms": 0.086, "formation_energy_eV_per_atom": -2.38, "structure_is_by_analogy": true}, {"formula": "La3Pt3O11", "space_group": "Pn-3", "share_of_atoms": 0.081, "formation_energy_eV_per_atom": -2.091, "structure_is_from": "the Materials Project"}], "energy_above_that_mixture_meV_per_atom": -35}, "notes_on_the_results": {"notes": ["Through its 8 O, La shares faces with 1 Zn and 1 Pt, edges with 4 La, 2 Zn and 2 Pt, and corners with 6 La, 1 Zn and 1 Pt. Through its 6 O, Zn shares faces with 2 La, edges with 4 La, and corners with 2 La and 6 Pt. Through its 6 O, Pt shares faces with 2 La, edges with 4 La, and corners with 2 La and 6 Zn.", "The relaxed crystal is itself among the listed phases, one built by analogy with a form of Pr₂ZnPtO₆.", "No moments survive from a start with parallel spins.", "The band gap is indirect, from the zone-boundary point k = (0.5, 0.5, −0.5) to Γ. The least direct gap lies at the zone-boundary point k = (0.5, 0.5, −0.5). Here k is in the reciprocal axes of the conventional cell."]}, "run_times": {"relaxation_and_ground_state": ["r²SCAN single point, 2 runs (20 atoms): 8 s (24 k-points) and 20 s (36 k-points, spin-polarised) on 4 vCPUs (Intel Xeon).", "r²SCAN single point (20 atoms, 150 k-points): 9 s on 16 vCPUs (AMD EPYC).", "r²SCAN relaxation (20 atoms, 36 k-points, 5 steps): 9 s on 16 vCPUs (AMD EPYC).", "r²SCAN single point with band energies (20 atoms, 36 k-points, bands at 92 k-points): 11 s on 16 vCPUs (AMD EPYC).", "r²SCAN single point with band energies (20 atoms, 36 k-points, bands at 10 k-points): 11 s on 4 vCPUs (AMD EPYC).", "r²SCAN+SOC single point with band energies (20 atoms, 24 k-points, bands at 11 k-points): 16 s on 16 vCPUs (AMD EPYC).", "Together these used 15 vCPU-minutes."]}}